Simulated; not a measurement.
{"formula": "SrIn(PO4)2", "space_group": "C2/m", "property": "magnetic ground state among collinear orders", "method": {"name": "r²SCAN", "program": "dft", "known_error": "On oxides and halides that come out as metals without a U in our tests, it told rightly whether a magnet has a net moment or is an antiferromagnet in 25 of 44, and gave moments to 32 of 38 that have no magnetic order. Its competing phases and elements may have used any of our builds. Put on one zero, their energies agreed within 0.13 meV per atom in nine of ten, but about one magnetic run in fifty ended in another state."}, "notes": ["The moments are spins alone, and a site's is that within a sphere whose radius is about 0.4 of its atom's shortest bond.", "A label such as O1 counts that element's sites, in the structure's order.", "r²SCAN can give a metal moments that are too large, or that the real one lacks, and can choose the wrong order."], "caution": "Some of these results are doubtful; see the notes after them.", "values": {"magnetic_order": "ferromagnetic", "kind_of_order_is_decided_in_this_method": false, "net_moment_μB_per_formula_unit": 1.0, "magnetisation_T": 0.07, "site_moments_μB": {"O1": 0.13, "O2": 0.12, "O3": 0.07}, "spin_polarisation_at_fermi_level_percent": -100, "whole_band_gap_of_the_insulating_spin_eV": 5.32, "list_of_orders": [{"order": "parallel spins", "energy_meV_per_magnetic_atom": 0}, {"order": "no moments", "energy_meV_per_magnetic_atom": 8.0}]}, "structure": {"cell": {"a": 8.178, "b": 5.336, "c": 7.594, "beta": 92.59}, "sites": [["Sr", "2a", 0, 0, 0], ["In", "2c", 0, 0, 0.5], ["P", "4i", 0.3716, 0, 0.7227], ["O", "4i", 0.2549, 0, 0.5586], ["O", "4i", 0.2928, 0, 0.901], ["O", "8j", 0.0216, 0.262, 0.2858]], "relaxed_in": "r²SCAN", "starting_structure": "a calculated one from the Alexandria database"}, "ground_state": {"method": "r²SCAN", "program": "dft", "energy_above_hull_meV_per_atom": 101}, "notes_on_the_results": {"notes": ["By their coarse meshes of k-points, the list's energies can be several meV off.", "The polarisation is averaged over about 0.1 eV, and is negative since it favours the minority spin.", "The magnetic order is undecided, since a rougher run with opposed spins, which are slight within the atomic spheres, ended near or below parallel spins and wasn't followed up. The values are for the lowest of the other states.", "No state is clearly lower than this one, of those found from seven collinear starts. The list's distances and energies, per O, are from rougher runs with fewer k-points, on the structure relaxed from parallel spins. With the two compared states relaxed and with the full k-points, the best other state lies 7.8 meV per O higher. One rougher run, whose opposed spins are slight within the atomic spheres, ended 3.1 meV per O above parallel spins, and isn't counted among the other states. So parallel spins may lead by less or not at all.", "The ground state's Fermi level lies about 0.4 eV below a gap of about 4.7 eV, with 1 hole between them for every 12 atoms. It is a half-metal, with its gap in the majority spin. The crystal's carriers and moments are those of holes in its anions' p bands. A functional without exact exchange spreads such holes too far, and so can a hybrid on the same symmetric structure. A real crystal would probably trap them, on single anions or in bonds between two, and not be a magnetic metal."]}}